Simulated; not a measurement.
{"formula": "Zn11InGa", "space_group": "C2/m", "property": "relaxed structure and formation energy", "method": {"name": "r²SCAN", "program": "dft", "known_error": "On alloys and other crystals with few anions or none in our tests, it missed measured formation enthalpies by 0.05 eV per atom and volumes by 1.5% on average. Its competing phases and elements may have used any of our builds. Put on one zero, their energies agreed within 0.13 meV per atom in nine of ten, but about one magnetic run in fifty ended in another state."}, "notes": ["A learned potential took the relaxation's first steps, and DFT finished it. No distortion of lower symmetry was looked for, except any that an order of spins or orbitals brings, so the crystal may be unstable against one.", "The hull is built from a list of measured and predicted phases of these elements, in the same method. Most of those were relaxed by a learned potential and then loosely by DFT, which in a few left the potential's cell as it was.", "The states at the Fermi level are averaged over about 0.1 eV.", "A label such as Zn1 counts that element's sites, in the structure's order.", "The formation energy is relative to hcp Zn, tetragonal In and α-Ga.", "Our list of phases has no other structure of this formula, so none was compared."], "values": {"formation_energy_eV_per_atom": 0.09, "energy_above_hull_meV_per_atom": 91, "cohesive_energy_eV_per_atom": 1.56, "band_gap_eV": 0.0, "states_at_fermi_level_per_eV_per_atom": 0.27, "unenhanced_sommerfeld_coefficient_mJ_per_K2_per_mol_of_atoms": 0.63, "density_g_per_cm3": 7.11, "volume_Å3_per_atom": 16.24, "magnetic_order": "none", "dimensions_of_bonding": 3, "is_polar": false, "nearest_neighbours_Å": {"Zn–Zn": 2.54, "Zn–Ga": 2.67, "Zn–In": 2.96}, "neighbours": {"Zn1": "8 Zn (4 at 2.54 and 4 at 2.59 Å) and 2 Ga at 2.94 Å", "Zn2": "10 Zn (6 at 2.55 to 2.60 and 4 at 2.93 to 2.94 Å) and 2 In at 3.25 Å [distorted icosahedron]", "Zn3": "8 Zn at 2.54 to 2.87 Å, 1 Ga at 2.67 Å and 2 In at 3.47 and 3.54 Å [1 more Zn at 3.37 Å]", "Zn4": "8 Zn at 2.59 to 3.25 Å, 1 Ga at 2.75 Å and 1 In at 2.96 Å", "In": "18 Zn at 2.96 to 3.54 Å and 2 Ga at 3.36 Å", "Ga": "10 Zn (4 at 2.67, 4 at 2.75 and 2 at 2.94 Å) and 2 In at 3.36 Å"}, "lowest_mixture_of_other_formulas": [{"formula": "Zn", "share_of_atoms": 0.808}, {"formula": "ZnIn2", "space_group": "Fm-3m", "share_of_atoms": 0.115, "formation_energy_eV_per_atom": -0.011, "structure_is_from": "Alexandria"}, {"formula": "Ga", "share_of_atoms": 0.077}], "energy_above_that_mixture_meV_per_atom": 91}, "structure": {"cell": {"a": 5.882, "b": 11.605, "c": 6.994, "beta": 117.83}, "sites": [["Zn", "2a", 0, 0, 0], ["Zn", "4f", 0.25, 0.25, 0.5], ["Zn", "8j", 0.1171, 0.3871, 0.7242], ["Zn", "8j", 0.1401, 0.174, 0.8474], ["In", "2c", 0, 0, 0.5], ["Ga", "2b", 0, 0.5, 0]], "relaxed_in": "r²SCAN", "before_relaxation": {"source": "a calculated one from the Alexandria database", "space_group": "C2/m", "cell": {"a": 5.429, "b": 12.649, "c": 6.884, "beta": 112.64}, "sites": [["Zn", "2a", 0, 0, 0], ["Zn", "4f", 0.25, 0.25, 0.5], ["Zn", "8j", 0.1118, 0.3884, 0.719], ["Zn", "8j", 0.1608, 0.1772, 0.8512], ["In", "2c", 0, 0, 0.5], ["Ga", "2b", 0, 0.5, 0]]}}, "notes_on_the_results": {"notes": ["No lower state came from starting with parallel spins."]}, "run_times": {"relaxation_and_ground_state": ["The learned potential PET-MAD, first guess at the structure, which DFT may not use (13 atoms): 29 s on 4 vCPUs (Intel Xeon).", "r²SCAN single point, 2 runs (13 atoms): 17 s (48 k-points, spin-polarised) and 39 s (180 k-points, light settings) on 4 vCPUs.", "r²SCAN single point, 3 runs (13 atoms): from 9 s (180 k-points, spin-polarised, light settings) to 14 s (480 k-points) on 16 vCPUs (AMD EPYC), summing to 33 s.", "r²SCAN relaxation, 3 runs (13 atoms): from 16 s (240 k-points, 5 steps) to 41 s (240 k-points, 19 steps) on 16 vCPUs (AMD EPYC), summing to 86 s.", "r²SCAN single point with band energies (13 atoms, 240 k-points, bands at 366 k-points): 14 s on 16 vCPUs (AMD EPYC).", "Together these used 41 vCPU-minutes."]}}